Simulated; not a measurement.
{"formula": "Cs3AuCl2", "space_group": "Immm", "property": "Bader charges", "method": {"name": "r²SCAN+rVV10, with Bader's analysis of the density", "program": "our DFT code", "known_error": "In our tests on over 100 crystals, our DFT code's and VASP's mean charges of an element differed by 0.01 e in the median, and by about 0.3 e at most, in perchlorates, where our DFT code's match a calculation with all the electrons."}, "notes": ["A Bader charge is not an oxidation state: in a salt it's usually smaller, and in an alloy it also counts how the atoms share the space.", "Our own script averages the atoms' charges, and gives any maximum of the density on a bond between two like atoms of a non-metal or metalloid to those atoms.", "The values leave out spin–orbit coupling.", "The remaining notes are on the crystal's structure and ground state.", "In our tests on compounds of Rh, Ir, Pd, Pt or Au with oxygen or a halogen, the gap in r²SCAN+rVV10 was typically 30 to 50% narrower than HSE06's, which may itself be too wide.", "With spin–orbit coupling a gap in r²SCAN+rVV10 is usually too narrow, so it needn't be nearer the real one than the gap without."], "structure": {"cell": {"a": 4.922, "b": 6.987, "c": 14.907}, "sites": [["Cs", "2a", 0, 0, 0], ["Cs", "4i", 0, 0, 0.3263], ["Au", "2d", 0.5, 0, 0.5], ["Cl", "4j", 0.5, 0, 0.1649]], "relaxed_in": "r²SCAN+rVV10", "starting_structure": "a calculated one from the Alexandria database"}, "values": {"mean_charges_e": {"Cs": 0.83, "Au": -0.78, "Cl": -0.85}, "mean_basin_volumes_Å3": {"Cs": 39.9, "Au": 49.5, "Cl": 40.0}}, "ground_state": {"method": "r²SCAN+rVV10", "program": "our DFT code", "energy_above_hull_meV_per_atom": 65, "magnetic_order": "none"}, "notes_on_the_results": {"notes": ["The basins leave out 3% of the cell, where the density is under 0.001 electrons per bohr³."]}, "run_times": {"this_property": ["Our DFT code, r²SCAN+rVV10 single point with Bader charges (6 atoms, 144 k-points): 27 s on 4 vCPUs (Intel Xeon)."]}}